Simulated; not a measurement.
{"formula": "CsBiSnS3", "space_group": "P2_1/m", "property": "Mössbauer parameters", "of": {"nucleus": "119Sn"}, "method": {"name": "r²SCAN+rVV10", "program": "dft", "known_error": "In our tests its isomer shifts missed 27 measured ones by 0.12 mm/s on average, and its splittings were typically a quarter off, and too large for tin(II)."}, "notes": ["The parameters are for atoms at rest. Velocities are for the γ ray of 23.87 keV. The splitting has the sign of eQVzz, for the excited level's tabulated quadrupole moment Q of −132 mb (Stone, IAEA, INDC(NDS)-0833, 2021).", "The isomer shift is against CaSnO₃ or SnO₂, from the density at the nucleus by a straight line that is fitted to the measured shifts of 27 sites. How well it ranks similar crystals hasn't been tested.", "Spin–orbit coupling is left out, which can move the gradients at and beside Bi and Sn. In our tests it moved some heavy elements' by next to nothing, and Bi's in Bi₂Se₃ by over half.", "The remaining notes are on the crystal's structure and ground state.", "Without spin–orbit coupling, the gap in r²SCAN+rVV10 of a compound of Pb, Bi or Po can be far wider than the real one, as it is in PbTe and Bi₂Te₃.", "With spin–orbit coupling a gap in r²SCAN+rVV10 is usually too narrow, so it needn't be nearer the real one than the gap without."], "values": {"sites": {"Sn": {"isomer_shift_mm_per_s": 2.75, "quadrupole_splitting_mm_per_s": 1.18, "Vzz_1e21_V_per_m2": -14.2, "asymmetry": 0.03, "Vzz_axis": "at 42° to its shortest bond (to S)"}}}, "structure": {"cell": {"a": 8.789, "b": 4.061, "c": 11.56, "beta": 111.32}, "sites": [["Cs", "2e", 0.2208, 0.25, 0.2615], ["Bi", "2e", 0.6268, 0.25, 0.1493], ["Sn", "2e", 0.1476, 0.25, 0.5593], ["S", "2e", 0.1283, 0.25, 0.7718], ["S", "2e", 0.6114, 0.25, 0.9086], ["S", "2e", 0.649, 0.25, 0.407]], "relaxed_in": "r²SCAN+rVV10", "starting_structure": "a calculated one from the Alexandria database"}, "ground_state": {"method": "r²SCAN+rVV10", "program": "dft", "energy_above_hull_meV_per_atom": 34, "magnetic_order": "none"}, "notes_on_the_results": {"notes": ["By Löwdin's projections, Sn's valence shell holds 1.58 s and 1.99 p electrons, of which the p orbital along the axis of Vzz holds 0.76 electrons, and the two across it 0.61 each on average. These counts move charge from anions to cations, so they compare only between sites with like neighbours, and to about 0.03 electron. In our tests an imbalance of under 0.2 electron followed the gradient poorly. In a few test crystals an s electron was worth about +3.6 mm/s of shift, and a p electron −0.4."]}, "run_times": {"this_property": ["r²SCAN+rVV10 single point with electric field gradients (12 atoms, 120 k-points): 12 s on 16 vCPUs (Intel Xeon).", "r²SCAN+rVV10 single point (12 atoms, 120 k-points): 15 s on 16 vCPUs (Intel Xeon).", "Together these used 7.2 vCPU-minutes."]}}